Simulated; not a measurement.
{"formula": "Ba5P3", "space_group": "P6_3/mcm", "property": "orbital make-up of the electronic states", "method": {"name": "r²SCAN+rVV10, with Löwdin's projections of the states", "program": "our DFT code", "known_error": "In our tests on 61 crystals, our DFT code and VASP agreed within 0.05 eV on a centre and 1 point on a share nine times in ten, but another choice of orbitals often changes a share by 10 to 60% of itself, and typically moves a centre by 0.1 eV, or by 0.3 for an early metal's d and 0.7 for a metal's p."}, "notes": ["Our DFT code projects the states on free atoms' orbitals, made orthogonal by Löwdin's method, and our own script averages over energy, so counts and shares are approximate.", "A shell's centre is the mean energy of the middle 80% of its filled states, over all its element's atoms, and its marks are the means around their 10% and 90% points. Its count includes its share of the bonds, so a formally empty shell has one too.", "Energies are from the valence-band top, and states are counted down to −17 eV. A shell may have gaps between its marks, so its centre is a mean and needn't be a level. Weight in a distant band can pull a mark far out, and the centre too.", "The shares of the highest filled and the lowest empty state are means over any states that are degenerate with them. Those within 0.3 eV can differ, since a flatter band nearby can outweigh that state.", "The rest of the states lies in shells that aren't named, such as most elements' outer s, or in no orbital, as between the atoms. Most metals' empty p shells aren't projected on, so their neighbours' counts and shares take in part of that weight.", "The empty d shell of Ba is projected on for the shares, and not for the counts.", "The d shell of Ba is wide enough to take in part of the neighbours' states, so its weight in the filled states can be too high.", "These states are calculated without spin–orbit coupling, which would split Ba 5p.", "The remaining notes are on the crystal's structure and ground state.", "r²SCAN+rVV10 can choose the wrong magnetic order, or give one to a crystal that really has none."], "structure": {"cell": {"a": 9.258, "c": 7.534}, "sites": [["Ba", "4d", "1/3", "2/3", 0], ["Ba", "6g", 0.2583, 0, 0.25], ["P", "6g", 0.6072, 0, 0.25]], "relaxed_in": "r²SCAN+rVV10", "starting_structure": "a calculated one from the Alexandria database"}, "values": {"filled_shells": {"Ba 5p": {"electrons_per_atom": 6.0, "centre_eV": -13.85, "lower_mark_eV": -14.4, "upper_mark_eV": -13.5}, "P 3p": {"electrons_per_atom": 4.9, "centre_eV": -1.63, "lower_mark_eV": -2.4, "upper_mark_eV": -1.0}}, "shares_within_0.3_eV_of_the_valence_band_top_percent": {"Ba 5d": 61, "P 3p": 17, "the rest": 23}, "shares_within_0.3_eV_of_the_conduction_band_bottom_percent": {"Ba 5d": 79, "P 3p": 8, "the rest": 14}, "shares_of_the_highest_filled_state_percent": {"Ba 5d": 48, "P 3p": 23, "the rest": 28}, "shares_of_the_lowest_empty_state_percent": {"Ba 5d": 77, "P 3p": 6, "the rest": 17}}, "ground_state": {"method": "r²SCAN+rVV10", "program": "our DFT code", "energy_above_hull_meV_per_atom": 0, "magnetic_order": "antiferromagnetic", "kind_of_order_is_decided_in_this_method": false}, "notes_on_the_results": {"notes": ["The highest energy at which Ba 5p holds most of the states is −13.43 eV, and the next band begins 4.00 eV above that.", "The remaining notes are on the crystal's structure and ground state.", "Each spin is spread over several atoms or lies between them. The spin density's absolute value adds up to 0.89 μB per formula unit, and the moments within atomic spheres, without their signs, to 0.09. The state that counts as parallel spins has a net moment of 1.00 μB per formula unit.", "In a separate calculation of its elastic constants, with parallel spins, a strained cell relaxed to 7 meV per atom below this state, so the crystal would distort."]}, "run_times": {"this_property": ["Our DFT code, r²SCAN+rVV10 single point with density of states, 2 runs (32 atoms, 4×4×4 k-mesh, 7×7×7 k-mesh for the density of states, spin-polarised): 20 to 27 min each on 16 vCPUs (Intel Xeon).", "Of these, the runs added for the analysis of the shells (methods run: r²SCAN+rVV10) used 5.3 vCPU-hours.", "Of these, the runs added for the analysis of the band edges (methods run: r²SCAN+rVV10) used 7.3 vCPU-hours.", "A calculation may also rest on runs that weren't added for it."]}}